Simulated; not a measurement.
{"material": "amorphous Mg₂Ta₂O₇ on SiGe", "family": "amorphous insulators on silicon, germanium and other cubic channels", "design": {"channel": "SiGe", "host": "Mg", "guest": "Ta", "share": 0.5, "nitrogen": 0}, "what": "one cell of amorphous Mg₂Ta₂O₇", "formula": "Mg20Ta20O70", "method": "Quenched from the melt with the learned potential PET-MAD, which also gave the vibrations, and relaxed with its cell in r²SCAN (our DFT code). The gap with vibrations is from one snapshot, so its difference from the gap at rest is noisy. A gap is at Γ. It passes over one filled level for every 20 anions, and up to as many empty ones that are spread over fewer than ten atoms. The optical permittivity is from r²SCAN in VASP.", "check_against_measurements": {"summary": "This method failed its check, against internal photoemission from one group on 12 channels and photoemission from seven groups on silicon. Between channels, a change in the insulator's conduction edge over the channel's valence edge was 0.68 eV off (root mean square), where 0.5 was allowed and predicting no change gives 0.70. A change of insulator was 0.69 eV off for electrons, against 0.64, and 0.87 for holes, against 0.92. Without silica, both were about twice as far off as predicting no change. Against internal photoemission, the conduction edges of insulators other than silica lay 0.5 eV too low on silicon, on average, and 0.5 eV too high on germanium. Barriers for holes were 0.7 eV too high on average, and Al₂O₃'s and HfO₂'s on silicon 0.9 to 2.3 eV too high. Nine of the alloy channels weren't compared, SiGe among them. The channel's gap, which the barrier for electrons subtracts, is unchecked, as are the density, the permittivity and the bonds.", "properties": {}}, "caveats": ["By our own rule, a cell is partly crystallised if its cations' strongest Bragg peak is over half a perfect crystal's. Glassy ones have 0.15 to 0.4 of it, and some lie between.", "The hybrid's gaps of these glasses can miss those of real films by about 2 eV either way. Silica's is 9.9 eV against a measured 8.9 (Afanas'ev and Stesmans, 2000)."], "quench_ps": 14.4, "partly_crystallised": false, "density_g_cm3": 6.052, "optical_permittivity_zz": 3.445, "gap_ev": {"r2scan": 4.229, "hse06": 5.327, "dielectric_dependent_pbe0": 6.48, "dielectric_dependent_pbe0_with_vibrations": 6.342}, "cations": {"Mg": {"anions_around": 4.9, "median_bond_angstrom": 2.045}, "Ta": {"anions_around": 5.7, "median_bond_angstrom": 1.983}}, "largest_force_left_ev_angstrom": 0.032, "structure_from_learned_potential": {"lattice_angstrom": [[11.303, 0.0, 0.0], [0.0, 11.303, 0.0], [0.0, 0.0, 11.303]], "sites_fractional": [["O", 0.8661, 0.5116, 0.0564], ["Ta", 0.2856, 0.5594, 0.6607], ["O", 0.3753, 0.8867, 0.2307], ["O", 0.9095, 0.1898, 0.6809], ["O", 0.3316, 0.502, 0.0512], ["Ta", 0.7444, 0.4977, 0.1877], ["Ta", 0.3321, 0.1899, 0.019], ["Ta", 0.0405, 0.8877, 0.3076], ["Ta", 0.6773, 0.0343, 0.7553], ["O", 0.208, 0.0939, 0.0711], ["Mg", 0.9424, 0.3412, 0.1011], ["O", 0.218, 0.8792, 0.9399], ["O", 0.9864, 0.9488, 0.0044], ["O", 0.3467, 0.3361, 0.7414], ["O", 0.3803, 0.8707, 0.753], ["O", 0.1487, 0.4842, 0.5626], ["Mg", 0.8059, 0.5847, 0.9033], ["O", 0.0786, 0.8675, 0.7719], ["O", 0.2536, 0.1918, 0.3787], ["O", 0.4025, 0.977, 0.4761], ["Mg", 0.9685, 0.0247, 0.7157], ["Mg", 0.2436, 0.3478, 0.4917], ["Mg", 0.8427, 0.1841, 0.5248], ["O", 0.1256, 0.5995, 0.2738], ["O", 0.7295, 0.6706, 0.1456], ["O", 0.1878, 0.5411, 0.7928], ["O", 0.6684, 0.6569, 0.8208], ["Mg", 0.5114, 0.7632, 0.8217], ["O", 0.8863, 0.5208, 0.519], ["O", 0.7826, 0.7562, 0.586], ["Ta", 0.4772, 0.2932, 0.6428], ["Mg", 0.4079, 0.2202, 0.3159], ["O", 0.401, 0.4893, 0.2744], ["O", 0.1101, 0.0931, 0.8001], ["O", 0.4266, 0.6234, 0.7309], ["Ta", 0.6592, 0.1994, 0.2571], ["O", 0.087, 0.4525, 0.0966], ["Mg", 0.4799, 0.5598, 0.4206], ["O", 0.1369, 0.3752, 0.3419], ["O", 0.7552, 0.0382, 0.5835], ["Mg", 0.1931, 0.4739, 0.9524], ["O", 0.2423, 0.7112, 0.5986], ["O", 0.4675, 0.2513, 0.4829], ["O", 0.0964, 0.0325, 0.3734], ["Ta", 0.0847, 0.802, 0.5995], ["Mg", 0.0369, 0.5053, 0.4163], ["Mg", 0.2784, 0.9341, 0.1002], ["Mg", 0.6306, 0.2076, 0.9694], ["O", 0.7638, 0.75, 0.3709], ["O", 0.606, 0.044, 0.909], ["O", 0.1405, 0.88, 0.1877], ["Ta", 0.7736, 0.8161, 0.1971], ["O", 0.942, 0.7668, 0.1986], ["Mg", 0.5866, 0.5529, 0.714], ["Ta", 0.4536, 0.4225, 0.1249], ["O", 0.6164, 0.5833, 0.5481], ["O", 0.5127, 0.829, 0.9832], ["O", 0.9476, 0.2445, 0.9562], ["O", 0.5528, 0.1405, 0.6707], ["O", 0.4524, 0.7438, 0.4293], ["O", 0.598, 0.3862, 0.6865], ["O", 0.9554, 0.9195, 0.5687], ["O", 0.7778, 0.3288, 0.1887], ["Ta", 0.4796, 0.888, 0.351], ["Mg", 0.7714, 0.7903, 0.7674], ["O", 0.5458, 0.3156, 0.2457], ["O", 0.8692, 0.4562, 0.7942], ["O", 0.4341, 0.0528, 0.0666], ["O", 0.6088, 0.8811, 0.2235], ["O", 0.3242, 0.1059, 0.8456], ["Ta", 0.0142, 0.5979, 0.1568], ["O", 0.606, 0.4866, 0.0882], ["Mg", 0.0199, 0.5028, 0.689], ["Ta", 0.0342, 0.8153, 0.9327], ["O", 0.6312, 0.9252, 0.4493], ["O", 0.9753, 0.2356, 0.4377], ["Ta", 0.7575, 0.6113, 0.4738], ["O", 0.825, 0.9695, 0.7946], ["O", 0.9025, 0.5324, 0.2759], ["O", 0.6171, 0.8859, 0.7311], ["O", 0.015, 0.2006, 0.1802], ["Ta", 0.2486, 0.9588, 0.7965], ["O", 0.3282, 0.288, 0.1629], ["O", 0.2242, 0.2031, 0.6053], ["Mg", 0.3708, 0.8327, 0.5806], ["O", 0.2265, 0.2969, 0.9346], ["Ta", 0.5771, 0.9531, 0.0572], ["O", 0.0092, 0.6757, 0.6561], ["O", 0.6775, 0.1171, 0.1135], ["O", 0.2089, 0.9409, 0.6178], ["O", 0.0654, 0.3384, 0.7589], ["O", 0.3815, 0.4613, 0.548], ["Ta", 0.7898, 0.8951, 0.4882], ["Mg", 0.2476, 0.0632, 0.4953], ["Ta", 0.0878, 0.2096, 0.3281], ["Mg", 0.2285, 0.4626, 0.2194], ["O", 0.7482, 0.8985, 0.057], ["Mg", 0.0405, 0.1107, 0.0275], ["O", 0.8648, 0.9377, 0.33], ["O", 0.0821, 0.7809, 0.427], ["O", 0.7205, 0.1907, 0.4095], ["O", 0.6752, 0.5296, 0.3398], ["O", 0.4829, 0.2903, 0.0012], ["Ta", 0.196, 0.2389, 0.7662], ["Mg", 0.574, 0.0944, 0.4906], ["O", 0.0852, 0.6805, 0.0226], ["O", 0.8976, 0.7359, 0.8819], ["Ta", 0.8845, 0.2903, 0.8104], ["O", 0.7323, 0.2245, 0.8333], ["O", 0.5323, 0.0919, 0.3089]]}, "structure_after_r2scan": {"lattice_angstrom": [[11.252, 0.062, -0.181], [0.062, 11.08, -0.03], [-0.181, -0.03, 11.502]], "sites_fractional": [["O", 0.8635, 0.5116, 0.0569], ["Ta", 0.2849, 0.5468, 0.674], ["O", 0.3621, 0.8821, 0.2354], ["O", 0.9036, 0.1866, 0.6841], ["O", 0.3293, 0.5094, 0.0555], ["Ta", 0.7467, 0.4943, 0.1887], ["Ta", 0.3311, 0.19, 0.0226], ["Ta", 0.0356, 0.8954, 0.3103], ["Ta", 0.6713, 0.0341, 0.7535], ["O", 0.2018, 0.0998, 0.0658], ["Mg", 0.9447, 0.3404, 0.1011], ["O", 0.2196, 0.8801, 0.9367], ["O", 0.9823, 0.9451, 0.9832], ["O", 0.3349, 0.3751, 0.7431], ["O", 0.3815, 0.871, 0.7532], ["O", 0.1467, 0.4817, 0.567], ["Mg", 0.8063, 0.5818, 0.9031], ["O", 0.0843, 0.8643, 0.7639], ["O", 0.2561, 0.1979, 0.3871], ["O", 0.4058, 0.9754, 0.4756], ["Mg", 0.968, 0.0194, 0.7146], ["Mg", 0.2406, 0.354, 0.4895], ["Mg", 0.8477, 0.1847, 0.525], ["O", 0.1302, 0.605, 0.2708], ["O", 0.7299, 0.67, 0.1531], ["O", 0.178, 0.5542, 0.7966], ["O", 0.6691, 0.6539, 0.8185], ["Mg", 0.5136, 0.7596, 0.8208], ["O", 0.8863, 0.5134, 0.5197], ["O", 0.776, 0.756, 0.5869], ["Ta", 0.4592, 0.2905, 0.6367], ["Mg", 0.41, 0.2302, 0.3205], ["O", 0.3995, 0.4881, 0.2781], ["O", 0.12, 0.0959, 0.7702], ["O", 0.4279, 0.6227, 0.7288], ["Ta", 0.6578, 0.1944, 0.2552], ["O", 0.0881, 0.4514, 0.0973], ["Mg", 0.4719, 0.5542, 0.4277], ["O", 0.136, 0.3798, 0.3412], ["O", 0.7449, 0.0415, 0.5821], ["Mg", 0.1877, 0.4883, 0.9566], ["O", 0.2444, 0.7057, 0.5993], ["O", 0.4851, 0.2552, 0.4803], ["O", 0.0986, 0.0364, 0.3861], ["Ta", 0.0936, 0.7999, 0.5918], ["Mg", 0.034, 0.5068, 0.416], ["Mg", 0.2703, 0.9343, 0.1011], ["Mg", 0.6305, 0.21, 0.9689], ["O", 0.7743, 0.7471, 0.3756], ["O", 0.603, 0.0424, 0.9066], ["O", 0.1203, 0.912, 0.1832], ["Ta", 0.7709, 0.819, 0.2031], ["O", 0.942, 0.7673, 0.2027], ["Mg", 0.5871, 0.5465, 0.7124], ["Ta", 0.4531, 0.4275, 0.1288], ["O", 0.6165, 0.5698, 0.5479], ["O", 0.5158, 0.8214, 0.9799], ["O", 0.9561, 0.2398, 0.9581], ["O", 0.5425, 0.1354, 0.6704], ["O", 0.4546, 0.74, 0.4299], ["O", 0.5789, 0.3763, 0.7015], ["O", 0.9542, 0.9231, 0.5625], ["O", 0.7772, 0.3231, 0.1807], ["Ta", 0.4756, 0.8858, 0.3497], ["Mg", 0.7702, 0.7869, 0.7631], ["O", 0.5492, 0.3199, 0.2482], ["O", 0.8686, 0.4539, 0.7948], ["O", 0.4284, 0.046, 0.066], ["O", 0.6019, 0.8794, 0.2189], ["O", 0.3254, 0.1118, 0.8504], ["Ta", 0.0143, 0.6009, 0.1579], ["O", 0.6029, 0.491, 0.0914], ["Mg", 0.0142, 0.5045, 0.6848], ["Ta", 0.0392, 0.8093, 0.921], ["O", 0.6327, 0.9238, 0.4392], ["O", 0.9861, 0.2443, 0.4528], ["Ta", 0.7553, 0.6063, 0.4768], ["O", 0.8226, 0.9653, 0.7868], ["O", 0.9108, 0.5231, 0.2723], ["O", 0.6123, 0.8831, 0.7282], ["O", 0.0068, 0.1961, 0.1918], ["Ta", 0.2501, 0.9598, 0.7949], ["O", 0.327, 0.2892, 0.1648], ["O", 0.276, 0.2103, 0.6163], ["Mg", 0.3749, 0.8286, 0.5817], ["O", 0.2298, 0.305, 0.9314], ["Ta", 0.5774, 0.9508, 0.0516], ["O", 0.007, 0.6778, 0.641], ["O", 0.6716, 0.1142, 0.1115], ["O", 0.2144, 0.9412, 0.6153], ["O", 0.0658, 0.3353, 0.7531], ["O", 0.3793, 0.4547, 0.5458], ["Ta", 0.7907, 0.894, 0.4897], ["Mg", 0.2571, 0.0667, 0.5026], ["Ta", 0.086, 0.2116, 0.3365], ["Mg", 0.2282, 0.4615, 0.2188], ["O", 0.7496, 0.8961, 0.061], ["Mg", 0.0303, 0.099, 0.0477], ["O", 0.8625, 0.9422, 0.3287], ["O", 0.0889, 0.783, 0.4221], ["O", 0.7351, 0.1839, 0.399], ["O", 0.685, 0.5255, 0.3394], ["O", 0.4811, 0.2908, 0.0083], ["Ta", 0.2059, 0.2478, 0.7706], ["Mg", 0.58, 0.0946, 0.4896], ["O", 0.0876, 0.6806, 0.0241], ["O", 0.9037, 0.7263, 0.8686], ["Ta", 0.8871, 0.2861, 0.8138], ["O", 0.7346, 0.2229, 0.8386], ["O", 0.5291, 0.0932, 0.3075]]}, "run_times": ["r²SCAN and HSE06 on the channel's crystal in our DFT code (8 atoms): 40 s on 16 vCPUs (AMD EPYC).", "melt, quench and vibrations of the glass with PET-MAD, 6 runs (110 atoms): 1,496 to 3,610 s each on 4 vCPUs (AMD EPYC).", "r²SCAN relaxation of the glass in our DFT code, 6 runs (110 atoms): 138 to 618 s each on 16 vCPUs (AMD EPYC, Intel Xeon).", "levels of the glass in our DFT code, once with HSE06 and twice with dielectric-dependent PBE0, 6 runs (110 atoms): 251 to 332 s each on 16 vCPUs (AMD EPYC).", "melt and quench of the insulator on the channel with PET-MAD, 10 runs (225 atoms): 567 to 3,404 s each on 16 vCPUs (AMD EPYC, Intel Xeon).", "r²SCAN relaxation of the stack in our DFT code, 10 runs (225 atoms): 135 to 508 s each on 16 vCPUs (AMD EPYC, Intel Xeon)."]}